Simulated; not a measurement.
{"film": "amorphous In–Nb oxide (In:Nb = 5:1)", "defect": "one added H", "series": "Added H atoms in amorphous In–Nb oxide (In:Nb = 5:1), from site to site", "method": "Plane-wave PAW DFT in our DFT code, at the one k-point (¼, ¼, ¼) and at the film's own fixed lattice. r²SCAN found the structures, with the middle of a smooth cutoff at 330 eV in the searches and then at 540 eV. HSE06, DD-PBE0 and HISS are single points at those structures, at 510 eV. DD-PBE0 has 1/ε∞ = 0.242 of exact exchange, by the film's calculated ε∞, and HISS is a double range-separated hybrid. An even number of electrons was relaxed without spin, and then tested for a lower magnetic state in r²SCAN, but in the hybrids' single points only at saddles with a narrow gap, and where Nb has about a fifth or more of r²SCAN's highest filled level. \"HSE06, relaxed\" is no single point, but has each structure converged again in HSE06. At each charge DFT relaxed starting structures about the site, and for a full shell that stayed there a learned potential proposed more. The lowest form at the site was taken, which needn't be the lowest in the cell. Where hops were searched, it then settled, step by step, into any lower minimum that it reaches with its electrons kept, either over less than 0.2 eV or, if that minimum is no hop away, by a way no higher than its lowest hop. Values are for the settled form unless they say otherwise. No search was made for single electrons on one or two Nb ions, which r²SCAN may not hold. H was searched throughout one sphere, of radius 3.5 Å about an O, so its forms lie at different places. At +1 it's a hydroxyl. At −1 it was searched as H⁻ on metal, and separately as a hydroxyl beside two electrons that metals trap within 4.2 Å of the H, and a level takes the lower of those in each method unless it says otherwise. That second search mostly began by drawing two metals together as the O between them made way, or by making room for a lone pair on any Sn, Sb or Ge. It had no learned potential, hops or settling, so how fast its form arises is unknown, and charge 0 wasn't started from it. A formation energy has the Fermi level at the conduction edge, counts O from ½O₂ and H from ½H₂ at rest, and has Kumagai and Oba's correction for a charge's images. A level (q/q′) is the Fermi level at which those charges tie. Levels are counted from the same method's conduction edge in the perfect cell, with its atoms at rest, so a negative one is in the gap and a positive one in the band. That edge is at Γ, from a 2×2×2 mesh. Electrons that spread over more than a quarter of the atoms are the band's, and give no value. Atoms' shares and charges, lengths and harmonic wavenumbers are r²SCAN's. A free energy adds the ideal gas and three modes for each atom that comes or goes, and no other change in the film's vibrations or edges. To see whether the glass itself had relaxed, each full shell's form was undone, with any missing O put back in the best of up to 25 holes. A form one hop away wasn't, and may include such a gain. It's the end of one of the lowest few hops, and others may end lower. A metal counts as bonded to O and to H within 2.65 and 2.45 Å for In and 2.65 and 2.35 Å for Nb. A bond to O is broken or made if it passes that by 0.15 Å on both sides. Coordinates are in Å from the O, the vacant site, the H or the middle of two H.", "film's_making": "The film is modelled by 6 cubic and periodic cells of 160 atoms, with no surface and no hydrogen of their own. They're fully oxidised (In at +3, Nb at +5), so no cation dopes them, and they have no carriers. A learned potential cooled each from a melt, at 30 K/ps from 1,900 to 700 K, at no pressure. Its cations began mixed at random, and cells so small can't show whether they would separate. r²SCAN relaxed the cells to zero pressure, though a cube keeps a shear stress, mostly of 1 to 2 GPa, and aged them: it put a vacancy (neutral, and +2) or a proton at each O, or a hydride beside each metal atom, relaxed, undid that and relaxed again, and kept forms that were over 0.04 eV lower with no O–O or metal–metal bond. A wider search can still find lower ones. A sputtered or ALD film isn't made so, and its structure may differ.", "known_errors": "A random sample of defects was repeated, across some tens of amorphous oxides of In or Sn with various other cations. At the same structures, 34 r²SCAN levels differed in VASP by 0.03 eV, and 70 formation energies by 0.05 (root mean squares; 2 and 4% of the gap). From each method's conduction edge, 136 levels lay on average 0.53 eV higher in r²SCAN than in the RPA with G₀W₀'s edge, and 0.38 higher in HSE06 (20 and 14% of G₀W₀'s gap). DD-PBE0's and HISS's differed from the RPA's by 2 and 4% of it (root mean squares), though their gaps are 19 and 23% wider. None of those was a one-electron level, or that of a hydroxyl's own search. At 16 sites in ten oxides with other cations than In, Ga and Zn, about 50% more starts were added to r²SCAN's search for a hydroxyl at −1. Fourteen kept their energy within 0.05 eV. One came out 0.09 eV higher, and one 0.74 lower, which lowers its level by about a third of r²SCAN's gap. The following tests are of the same methods in amorphous In–Ga–Zn oxides. At 34 sites r²SCAN's search was repeated with twice the effort and another seed. Of their 60 forms, 49 kept their energy within 0.05 eV. Seven came out lower, by up to 0.4 eV (about 30% of r²SCAN's gap), and four higher, by up to 0.75. Forms in five compositions were relaxed again in cells eight times as large, in r²SCAN at the lower cutoff and with no new search. Some bare vacancies then gave their electrons to the band, and fell by 0.4 to 1.5 eV (30% of r²SCAN's gap or more), so the small cell can hold forms that a film wouldn't. They were all three neutral ones whose filled level lay within 0.3 eV of the conduction edge, three of 13 from there to 0.7, and seven of nine at +1 within 0.6, but none of 13 deeper forms. With electrons kept at the defect, 39 levels moved by 0.05 eV (root mean square; 4% of that gap), and 81 formation energies by 0.06, but 20 others, in which more than five atoms move over 0.5 Å, by 0.18 (15%). Those tests were made before the hydroxyl was searched at −1. With about twice the starts its energy stayed within 0.05 eV at 17 of 24 sites, fell at six, by up to 0.3 eV (about 25% of r²SCAN's gap), and rose at one, by 0.4. A site then also starts from the whole cell's other minima, which lowered about one in eight, by a median of 0.3 eV and up to 1.2. Others may be missed by as much. In cells eight times as large, 20 forms with two electrons trapped beside one H were relaxed again too. Five of the nine whose filled level lay over r²SCAN's conduction edge or within 0.3 eV of it gave them to the band, but none of 11 deeper ones. With their electrons kept, their levels moved by 0.05 eV (root mean square; 3% of r²SCAN's gap). With the hydroxyl, 13 r²SCAN levels differed in VASP by 0.02 eV (2% of the gap), and 11 lay on average 0.57 eV over the RPA's, HSE06's 0.36 over, DD-PBE0's 0.04 under and HISS's 0.06 over (19, 12, 1 and 2% of G₀W₀'s gap). The correction for images puts its whole charge at the H, which by a model of two point charges lowers its level by about 0.02 eV.", "lab_check": "Nothing that this method gives for defects in this film has been checked against measurements. Against six measured amorphous oxides with Sn or Mg, HSE06's gaps were on average 31% too narrow, and HISS's and DD-PBE0's 12 and 15% off (root mean squares). What follows is of the same method in oxides of In, Ga and Zn alone. We found no measured thermodynamic level or formation energy of this defect in an amorphous film, so those and their trends with composition are unchecked. r²SCAN and HSE06 make H a shallow donor in crystalline ZnO, In₂O₃ and β-Ga₂O₃, as H or muonium is observed to be, while DD-PBE0 and HISS put its (+1/−1) level 0.3 eV under β-Ga₂O₃'s conduction edge. In dense amorphous InGaZnO₄ each method makes the lowest H⁺ stabler than the lowest H⁻ up to the conduction edge, in all eight cells, and in HSE06 no neutral atom was stable at any of 58 sites, as measured carriers and muons imply. A hydroxyl beside two trapped electrons, which was searched after that check, is stabler than the cell's lowest H⁺ at the edge in one of them in DD-PBE0 and HISS, and in none in r²SCAN or HSE06. With no bar set, H⁻'s filled level there (at the 50 or so sites where it stood out from the valence band) was on average 27% shallower in HSE06 than a measured state that grows with H but may be OH's, and 3 to 6% deeper in HISS and DD-PBE0. Five of hydrogen's harmonic wavenumbers in crystalline ZnO and In₂O₃ were 5.3% from measured ones in r²SCAN (root mean square, with the stretches' anharmonicity taken out), which just misses our bar of 5%. HSE06's gap of amorphous InGaZnO₄ is 21% under measured ones, and DD-PBE0's and HISS's are 8 to 9% over.", "cell": {"atoms": "In50 Nb10 O100", "side_Å": 12.85, "film's_density_g/cm³": 6.45}, "site": "cell 4, site 93, an O that was chosen at random, apart from its cell's others", "cell's_gap_eV": {"r²SCAN": 1.63, "HSE06": 2.6, "DD-PBE0": 3.23, "HISS": 3.49, "HSE06, relaxed": 2.67}, "calculated_static_permittivity_in_the_correction": 19.2, "charges": [{"charge": "+1", "starting_structures": "54, of which 10 went to another place or bonding", "hydrogen_is": "a hydroxyl", "hydrogen": [{"nearest_O_Å": 0.981, "next_O_Å": 2.03, "between_those_O_Å": 2.9, "nearest_O's_metals": "In at 2.15 Å (6 O), In at 2.20 Å (6 O), Nb at 2.52 Å (6 O)", "Bader_charge_e": 0.61}], "from_the_chosen_site_Å": 2.91, "film's_change": {"furthest_move": "O by 0.93 Å", "move_over_0.5_Å": "3 O", "bonds_broken": "1 In–O", "bonds_made": "2 In–O"}, "atoms_within_3.5_Å_xyz": "H 0.00 0.00 0.00; O -0.03 0.53 0.83; O 0.23 0.03 -2.02; In -1.48 1.93 -0.05; O -2.38 -0.03 -0.67; In 1.88 0.11 1.73; O -1.59 -1.78 1.50; O 2.24 -1.64 0.50; O 0.37 2.81 -0.95; Nb -1.48 -0.43 2.65; In -1.84 -0.13 -2.73; O 0.29 -0.64 3.30; O -2.66 0.99 1.87; In -2.59 -2.21 -0.33; In 1.15 -3.23 -0.10", "H's_wavenumbers_cm⁻¹": [3463, 1131, 702], "formation_energy_eV": {"r²SCAN": -0.63, "HSE06": -0.51, "DD-PBE0": -0.21, "HISS": -0.22, "HSE06, relaxed": -0.48}, "of_which_the_images'_correction_in_r²SCAN_eV": 0.06}, {"charge": "0", "searched_without": "any start from the hydroxyl beside trapped electrons, which with one electron may be a form too, and the lowest", "starting_structures": "2, of which 1 trapped their charge elsewhere in the film and 1 gave electrons to the conduction band", "no_form": "r²SCAN found none here, and the hybrids weren't tried."}, {"charge": "−1", "searched_as": "H⁻ on metal", "starting_structures": "45, of which 4 went to another place or bonding and 11 gave electrons to the conduction band", "hydrogen_is": "H on metal", "hydrogen": [{"nearest_O_Å": 2.526, "its_metals": "In at 1.74 Å (4 O), In at 2.03 Å (5 O)", "Bader_charge_e": -0.4}], "from_the_chosen_site_Å": 2.84, "film's_change": {"furthest_move": "O by 1.65 Å", "move_over_0.5_Å": "9 O and 1 Nb", "bonds_broken": "7 In–O and 1 Nb–O", "bonds_made": "3 In–O"}, "atoms_within_3.5_Å_xyz": "H 0.00 0.00 0.00; In 0.11 -0.16 1.73; In 0.71 1.59 -1.04; O -0.09 -2.45 -0.63; O 1.30 -0.09 -2.22; O -1.78 0.89 1.83; O -2.58 -0.25 -0.81; O -1.34 2.09 -1.11; O 1.97 -1.27 1.57; O 2.62 1.16 -0.13; Nb -2.73 1.21 0.23; O 0.70 2.97 0.61; In 0.24 -1.73 -2.75; O 1.40 1.15 2.73; In 3.16 -0.58 -1.08; Nb -1.69 -3.00 0.27; Nb 1.54 -2.99 0.85", "H's_wavenumbers_cm⁻¹": [1751, 848, 740], "highest_filled_Kohn–Sham_level_with_over_8%_on_H,_where_near_or_over_the_valence_edge_eV": {"HISS": -3.5, "HSE06, relaxed": -2.67}, "formation_energy_eV": {"r²SCAN": 1.2, "HSE06": 1.03, "DD-PBE0": 0.73, "HISS": 0.68, "HSE06, relaxed": 1.0}, "of_which_the_images'_correction_in_r²SCAN_eV": 0.08}, {"charge": "−1", "searched_as": "a hydroxyl beside two trapped electrons", "starting_structures": "74, of which 14 went to another place or bonding, 32 gave electrons to the conduction band and 8 trapped their charge elsewhere in the film", "hydrogen_is": "a hydroxyl", "hydrogen": [{"nearest_O_Å": 0.975, "next_O_Å": 1.94, "between_those_O_Å": 2.87, "nearest_O's_metals": "Nb at 2.09 Å (6 O), In at 2.23 Å (6 O)", "Bader_charge_e": 0.6}], "trapped_electrons": {"of_the_highest_filled_level": "In with 4 O has 20% (and gains 0.59 e), In with 4 O has 19% (and gains 0.54 e)", "closest_of_those_metals": "In–In at 2.78 Å, against 3.28 in the perfect film"}, "from_the_chosen_site_Å": 1.0, "film's_change": {"furthest_move": "O by 3.00 Å", "move_over_0.5_Å": "7 O, 2 In and 1 Nb", "bonds_broken": "9 In–O and 1 Nb–O", "bonds_made": "4 In–O and 3 Nb–O"}, "atoms_within_3.5_Å_xyz": "H 0.00 0.00 0.00; O 0.04 0.76 -0.61; O 0.47 -1.15 1.48; Nb 0.14 2.50 0.55; O -1.47 2.00 1.29; In -0.89 0.47 -2.61; O 1.83 -1.91 -1.06; O 1.38 1.82 1.78; Nb 1.83 -2.19 0.78; O -1.98 -2.06 0.95; O 0.82 -0.65 -3.05; Nb -1.39 -1.45 2.55; O -2.76 1.09 -1.74", "H's_wavenumbers_cm⁻¹": [3546, 970, 610], "trapped_electrons'_Kohn–Sham_level_eV": {"r²SCAN": -0.94, "HSE06": -1.53, "DD-PBE0": -2.16, "HISS": -2.09, "HSE06, relaxed": -1.58}, "formation_energy_eV": {"r²SCAN": -0.04, "HSE06": -0.42, "DD-PBE0": -0.71, "HISS": -0.89, "HSE06, relaxed": -0.46}, "of_which_the_images'_correction_in_r²SCAN_eV": 0.07, "relaxed_at_+1,_in_r²SCAN_at_the_lower_cutoff": {"over_the_form_given_at_+1_eV": 1.2, "film's_furthest_atom_from_its_first_place_Å": 3.09}}], "level_(+1/−1)_from_the_conduction_edge_eV": {"r²SCAN": 0.3, "HSE06": 0.05, "DD-PBE0": -0.25, "HISS": -0.34, "HSE06, relaxed": 0.01}, "that_level_with_each_form_at_−1_eV": {"searched as H⁻ on metal": {"r²SCAN": 0.92, "HSE06": 0.77, "DD-PBE0": 0.47, "HISS": 0.45, "HSE06, relaxed": 0.74}, "searched as a hydroxyl beside two trapped electrons": {"r²SCAN": 0.3, "HSE06": 0.05, "DD-PBE0": -0.25, "HISS": -0.34, "HSE06, relaxed": 0.01}}, "stable_charge_at_the_conduction_edge,_before_any_hop": {"r²SCAN": "+1", "HSE06": "+1", "DD-PBE0": "−1", "HISS": "−1", "HSE06, relaxed": "+1"}, "those_methods_agree_on_it": false, "notes": ["In the first form at −1, the film doesn't go back once the defect is undone, but in r²SCAN stays 0.78 eV over where it began.", "In the second form at −1, the film doesn't go back once the defect is undone, but in r²SCAN stays 1.40 eV over where it began."], "note_on_the_runs": "A run of rough relaxations has up to four, with the time of all and the steps of the longest.", "run_times": ["rough r²SCAN relaxations of a search, in our DFT code, 53 runs (160 to 161 atoms): 70 to 1,668 s each on 4 vCPUs (AMD EPYC, Intel Xeon).", "relaxations with a learned potential, and not DFT, 2 runs (161 atoms): 5 to 7 s each on one shared H100.", "r²SCAN relaxation and single point, in our DFT code, 6 runs (160 to 161 atoms): 202 to 796 s each on 8 vCPUs (AMD EPYC, Intel Xeon).", "single points in HSE06, DD-PBE0, HISS, with the search for lower states, in our DFT code, 3 runs (160 to 161 atoms): 744 to 2,123 s each on 16 vCPUs (AMD EPYC, Intel Xeon).", "HSE06 relaxation and single point, in our DFT code, 3 runs (160 to 161 atoms): 416 to 466 s each on 16 vCPUs (AMD EPYC).", "r²SCAN force constants by finite differences, in our DFT code, 3 runs (161 atoms): 172 to 461 s each on 8 vCPUs (AMD EPYC, Intel Xeon).", "the molecule H₂ in each method, in our DFT code (2 atoms): 97 s on 8 vCPUs (AMD EPYC).", "single points in HSE06, DD-PBE0, HISS, with the search for lower states, in our DFT code (161 atoms): 58 s on one H100.", "HSE06 relaxation and single point, in our DFT code (161 atoms): 35 s on one H100.", "single points in r²SCAN, HSE06, DD-PBE0, HISS, with the search for lower states, in our DFT code (160 atoms): 2,338 s on 32 vCPUs (AMD EPYC).", "single points in HSE06, with the search for lower states, in our DFT code (160 atoms): 38 s on one H100."]}